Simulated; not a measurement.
{"formula": "Hf2IrAl3", "space_group": "P6_3/mmc", "property": "Mössbauer parameters", "of": {"nucleus": "193Ir"}, "method": {"name": "r²SCAN", "program": "dft", "known_error": "These runs use the DFT code's usual PAW data, as the ground state did."}, "notes": ["The hyperfine field rests on the calculated magnetic order, leaves out its orbital and dipolar parts, which can be as large, and isn't given as a value. It has hardly been tested at this nucleus, and may be several times off.", "Spin–orbit coupling is left out, which can move the gradients at and beside Hf and Ir. In our tests it moved some heavy elements' by next to nothing, and Bi's in Bi₂Se₃ by over half.", "The gradients are those of the magnetic state, whose order, uneven filling of the orbitals or slight distortion can give a site a gradient or an asymmetry that the structure's symmetry forbids."], "caution": "The crystal's structure or ground state is in some doubt; see the notes after the results.", "structure": {"cell": {"a": 5.237, "c": 8.392}, "sites": [["Hf", "4f", "1/3", "2/3", 0.0622], ["Ir", "2a", 0, 0, 0], ["Al", "6h", 0.832, 0.664, 0.25]], "relaxed_in": "r²SCAN", "starting_structure": "a calculated one from the Alexandria database"}, "values": {"sites": {"Ir": {"isomer_shift_mm_per_s": 0.49, "quadrupole_splitting_mm_per_s": 1.13, "Vzz_1e21_V_per_m2": 7.32, "asymmetry": 0, "Vzz_axis": "along c", "contact_hyperfine_field_T": null}}}, "ground_state": {"method": "r²SCAN", "program": "dft", "energy_above_hull_meV_per_atom": 0, "magnetic_order": "ferromagnetic"}, "notes_on_the_results": {"notes": ["The parameters are for atoms at rest. Velocities are for the γ ray of 73 keV. The splitting has the sign of eQVzz, for the ground level's tabulated quadrupole moment Q of +751 mb (Stone, IAEA, INDC(NDS)-0833, 2021).", "At Ir the calculation gives a contact hyperfine field of −24.8 T, counted as positive along the crystal's net spin moment.", "By Löwdin's projections in the DFT code, Ir's d orbitals hold 8.05 electrons, and dxy + dx²−y² − (dxz + dyz)/2 − dz² is −0.07, with z along the axis of Vzz. These counts move charge from anions to cations, so they compare only between sites with like neighbours, and to about 0.03 electron. A positive imbalance makes Vzz more positive, but uneven p orbitals, which aren't counted, often outweigh it.", "The isomer shift is against Ir metal, from the density at the nucleus by a straight line that is fitted to the measured shifts of 7 sites. So few sites make the known error itself unsure, and five of them are complex ions, which we calculated in salts of our own choice.", "The remaining notes are on the crystal's structure and ground state.", "DFT often gives a metal weak moments that the real one lacks, so this one's may not be real."]}, "run_times": {"this_property": ["r²SCAN single point with electric field gradients (12 atoms, 1,152 k-points, spin-polarised): 98 s on 4 vCPUs (Intel Xeon).", "r²SCAN single point with electric field gradients on a coarser k-mesh as a check (12 atoms, 600 k-points, spin-polarised): 90 s on 4 vCPUs (Intel Xeon).", "r²SCAN single point (12 atoms, 600 k-points, spin-polarised): 30 s on 16 vCPUs (AMD EPYC).", "Together these used 21 vCPU-minutes."]}}